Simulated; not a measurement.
{"formula": "Ca3Ti2O7", "space_group": "Cmc2_1", "property": "refractive index and optical absorption", "method": {"name": "r²SCAN by independent particles, moved to HSE06's gap, without excitons, local fields, phonons or spin–orbit coupling", "program": "dft", "known_error": "In our tests on 54 crystals with direct gaps over 1.2 eV, it missed the refractive index measured below the gap by 3% on average, while Abbe numbers were about a quarter too high, and absorption near the edge was often only half the measured."}, "notes": ["The onsets share the error of HSE06's gap. In our tests on 35 oxides of early transition metals to which it gave over 4 eV, HSE06's gap was always wider than the measured one, mostly an edge of absorption, by 1.0 eV on average.", "Coordinates of k are in the reciprocal axes of the conventional cell.", "The remaining notes are on the crystal's structure and ground state.", "The gap in r²SCAN is typically 20 to 30% too narrow, by our tests."], "values": {"refractive_index_at_long_wavelengths": 2.11, "electronic_permittivity": 4.45, "refractive_index_at_589_nm": 2.18, "refractive_index_at_589_nm_by_polarisation": {"along a": 2.2, "along b": 2.17, "along c": 2.16}, "birefringence_at_long_wavelengths": 0.034, "birefringence_at_589_nm": 0.035, "abbe_number": 23, "onset_of_direct_absorption_at_1_per_μm_eV": 4.18, "onset_above_band_gap_eV": 0.12, "onset_of_direct_absorption_at_10_per_μm_eV": 4.65, "direct_absorption_at_589_nm_per_μm": 0, "efficiency_of_an_ideal_solar_cell_0.5_μm_thick_by_direct_absorption_percent": 0.0}, "measured": ["Measured: refractive index 2.22 (at 589 nm, greatest principal value).", "Measured: refractive index 2.22 (at 589 nm, in the basal plane).", "Measured: refractive index 2.16 (at 589 nm, along c).", "Measured: refractive index 2.22 (at 589 nm, greatest principal value, annealed at 1200 C)."], "structure": {"cell": {"a": 19.387, "b": 5.406, "c": 5.451}, "sites": [["Ca", "4a", 0, 0.2463, 0], ["Ca", "8b", 0.1876, 0.2415, 0.076], ["Ti", "8b", 0.0996, 0.2499, 0.5438], ["O", "4a", 0, 0.3214, 0.5517], ["O", "8b", 0.0843, 0.0388, 0.2446], ["O", "8b", 0.1121, 0.4601, 0.8241], ["O", "8b", 0.1976, 0.1862, 0.5164]], "relaxed_in": "r²SCAN", "starting_structure": "a calculated one from the Materials Project"}, "ground_state": {"method": "r²SCAN", "program": "dft", "energy_above_hull_meV_per_atom": 11, "magnetic_order": "none"}, "notes_on_the_results": {"notes": ["Every transition is moved up by 1.16 eV, which makes the least direct gap 4.11 eV, as in HSE06. The band gap in HSE06 is 4.06 eV, and without phonons nothing is absorbed between the two.", "The transition across r²SCAN's least direct gap, at a point near k = (0.33, 0, 0), is weak: its Kane energy 2|p|²/m is 0.02 eV, as a mean over polarisations (0.01 along a, 0.00 along b and 0.06 along c). That is summed over the 2 transitions within about 0.03 eV of the lowest. The first transition at that point whose mean Kane energy is 1 eV or more lies 0.56 eV higher.", "Some polarisation reaches 1 per μm at 4.16 eV, and at 4.56 eV all of them do, a spread of 0.40 eV. By axis, it is first reached at 4.56 eV along a, 4.19 eV along b and 4.16 eV along c.", "Up to 11 eV, the mean ε₂, smoothed, has peaks of 6.9 at 6.0 eV, 4.0 at 7.3 eV and 5.4 at 9.6 eV."]}, "run_times": {"this_property": ["HSE06 single point with band energies (24 atoms, 36 k-points, bands at 3 k-points): 2.0 min on 16 vCPUs (Intel Xeon).", "r²SCAN single point with independent-particle optics, 2 runs (24 atoms, 75 k-points): 39 s (1 k-point for the optics, 86 empty bands) and 17 min (115 empty bands) on 4 vCPUs.", "Together these used 1.7 vCPU-hours."]}}